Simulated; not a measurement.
{"material": "amorphous Si₀.₉Ba₀.₁O₁.₉ on 4H-SiC", "family": "amorphous insulators on GaN and silicon carbide", "design": {"channel": "4H-SiC", "host": "Si", "guest": "Ba", "share": 0.1, "nitrogen": 0}, "what": "one periodic stack of amorphous Si₀.₉Ba₀.₁O₁.₉ and 4H-SiC(0001), with two interfaces", "formula": "Ba4C120H24O82Si153", "method": "Quenched from the melt with the learned potential PET-MAD, and partly relaxed in r²SCAN with the channel's inner planes held. The barriers use this stack's line-up, HSE06 edges for the channel, and dielectric-dependent PBE0 edges for the vibrating glass. The channel is two mirrored halves, whose backs are capped with hydrogen and face each other across a gap.", "check_against_measurements": {"summary": "Barriers for holes were compared with 18 photoemission values from three groups, mostly of simple oxides on GaN. A change of insulator within one group's values was 0.63 eV off, against 1.03 eV for predicting no change, but among the metal oxides alone it was hardly better than predicting no change. Barriers for electrons failed the same check (1.6 eV off, no better than no change), and oxynitrides, the interface's own dipole and the other properties are unchecked.", "properties": {"barrier for holes": {"bar": "missed, with an error in a change of 0.63 eV, where 0.5 was allowed and predicting no change gives 1.03", "least_change_taken_as_resolved": "0.65 eV"}}, "failed": {"barrier for electrons": "an error in a change of 1.63 eV, against a bar of 0.50 and 1.60 for predicting no change"}}, "known_limit": "Against 12 measured cases on GaN and SiC, ten of this method's conduction edges were within about 0.8 eV, as often high as low. MgO's was about 3 eV too low, and that of an oxide of Al and Ti 1.5 eV too high. So a change in the barrier for electrons between insulators was no better than predicting none.", "caveats": ["By our own rule, a cell is partly crystallised if its cations' strongest Bragg peak is over half a perfect crystal's. Glassy ones have 0.15 to 0.4 of it, and some lie between.", "The hybrid's gaps of these glasses can miss those of real films by about 2 eV either way. Silica's is 9.9 eV against a measured 8.9 (Afanas'ev and Stesmans, 2000), and MgO's barriers on GaN are 2.3 eV for holes and 0.1 for electrons, against a measured 1.2 and 2.8 (Supardan and colleagues, 2019)."], "against_photoemission": "This very pair wasn't compared. In the check's SiO₂ on 4H-SiC, the insulator's conduction edge over the channel's valence edge is 0.13 eV above one group's measured value, and the barrier for holes is 0.88 eV above one group's measured value. This design may miss by another amount.", "quench_ps": 13.8, "partly_crystallised": false, "strongest_bragg_peak_of_the_cations": 0.208, "barriers_ev": {"electrons": 2.398, "holes": 2.743}, "r2scan_gap_at_one_k_point_ev": 2.762, "largest_force_left_ev_angstrom": 0.053, "structure_from_learned_potential": {"lattice_angstrom": [[9.228, 5.328, 0.0], [-9.228, 5.328, 0.0], [0.0, 0.0, 46.778]], "sites_fractional": [["Si", 0.0037, 0.5, 0.5854], ["Si", 0.1741, 0.8403, 0.582], ["Si", 0.0003, 0.0065, 0.5845], ["Si", 0.1671, 0.3336, 0.5852], ["Si", 0.3281, 0.6693, 0.5869], ["Si", 0.3297, 0.1668, 0.5855], ["Si", 0.5083, 0.5043, 0.5878], ["Si", 0.6671, 0.84, 0.5876], ["Si", 0.5057, 0.0051, 0.585], ["Si", 0.6644, 0.3313, 0.5869], ["Si", 0.8513, 0.6793, 0.5889], ["Si", 0.8375, 0.1707, 0.5842], ["C", 0.1659, 0.6678, 0.571], ["C", 0.3407, 0.0072, 0.5712], ["C", 0.1674, 0.1694, 0.5711], ["C", 0.3376, 0.5038, 0.5748], ["C", 0.4985, 0.8335, 0.5734], ["C", 0.5, 0.3351, 0.5733], ["C", 0.6757, 0.6737, 0.5755], ["C", 0.8313, 0.0009, 0.5717], ["C", 0.6711, 0.1711, 0.5718], ["C", 0.8343, 0.5027, 0.5751], ["C", 0.005, 0.8413, 0.5718], ["C", 0.0033, 0.3361, 0.571], ["Si", 0.1666, 0.6662, 0.5314], ["Si", 0.335, 0.0017, 0.5313], ["Si", 0.1667, 0.167, 0.5314], ["Si", 0.3343, 0.5007, 0.5329], ["Si", 0.4995, 0.833, 0.5324], ["Si", 0.4998, 0.3337, 0.5325], ["Si", 0.6689, 0.6682, 0.5333], ["Si", 0.8324, 0.9996, 0.5317], ["Si", 0.6675, 0.1677, 0.5317], ["Si", 0.8331, 0.5006, 0.533], ["Si", 0.9998, 0.8343, 0.5317], ["Si", 0.0005, 0.3338, 0.5314], ["C", 0.1667, 0.5, 0.5187], ["C", 0.3333, 0.8333, 0.5187], ["C", 0.1667, 1.0, 0.5187], ["C", 0.3333, 0.3333, 0.5187], ["C", 0.5, 0.6667, 0.5187], ["C", 0.5, 0.1667, 0.5187], ["C", 0.6667, 0.5, 0.5187], ["C", 0.8333, 0.8333, 0.5187], ["C", 0.6667, 1.0, 0.5187], ["C", 0.8333, 0.3333, 0.5187], ["C", 0.0, 0.6667, 0.5187], ["C", 0.0, 0.1667, 0.5187], ["Si", 0.1667, 0.5, 0.4782], ["Si", 0.3333, 0.8333, 0.4782], ["Si", 0.1667, 1.0, 0.4782], ["Si", 0.3333, 0.3333, 0.4782], ["Si", 0.5, 0.6667, 0.4782], ["Si", 0.5, 0.1667, 0.4782], ["Si", 0.6667, 0.5, 0.4782], ["Si", 0.8333, 0.8333, 0.4782], ["Si", 0.6667, 1.0, 0.4782], ["Si", 0.8333, 0.3333, 0.4782], ["Si", 0.0, 0.6667, 0.4782], ["Si", 0.0, 0.1667, 0.4782], ["C", 0.1667, 0.6667, 0.4647], ["C", 0.3333, 0.0, 0.4647], ["C", 0.1667, 0.1667, 0.4647], ["C", 0.3333, 0.5, 0.4647], ["C", 0.5, 0.8333, 0.4647], ["C", 0.5, 0.3333, 0.4647], ["C", 0.6667, 0.6667, 0.4647], ["C", 0.8333, 0.0, 0.4647], ["C", 0.6667, 0.1667, 0.4647], ["C", 0.8333, 0.5, 0.4647], ["C", 0.0, 0.8333, 0.4647], ["C", 0.0, 0.3333, 0.4647], ["Si", 0.1667, 0.6667, 0.4244], ["Si", 0.3333, 0.0, 0.4244], ["Si", 0.1667, 0.1667, 0.4244], ["Si", 0.3333, 0.5, 0.4244], ["Si", 0.5, 0.8333, 0.4244], ["Si", 0.5, 0.3333, 0.4244], ["Si", 0.6667, 0.6667, 0.4244], ["Si", 0.8333, 0.0, 0.4244], ["Si", 0.6667, 0.1667, 0.4244], ["Si", 0.8333, 0.5, 0.4244], ["Si", 0.0, 0.8333, 0.4244], ["Si", 0.0, 0.3333, 0.4244], ["C", 1.0, 0.5, 0.411], ["C", 0.1667, 0.8333, 0.411], ["C", 0.0, 0.0, 0.411], ["C", 0.1667, 0.3333, 0.411], ["C", 0.3333, 0.6667, 0.411], ["C", 0.3333, 0.1667, 0.411], ["C", 0.5, 0.5, 0.411], ["C", 0.6667, 0.8333, 0.411], ["C", 0.5, 1.0, 0.411], ["C", 0.6667, 0.3333, 0.411], ["C", 0.8333, 0.6667, 0.411], ["C", 0.8333, 0.1667, 0.411], ["Si", 1.0, 0.5, 0.3705], ["Si", 0.1667, 0.8333, 0.3705], ["Si", 0.0, 0.0, 0.3705], ["Si", 0.1667, 0.3333, 0.3705], ["Si", 0.3333, 0.6667, 0.3705], ["Si", 0.3333, 0.1667, 0.3705], ["Si", 0.5, 0.5, 0.3705], ["Si", 0.6667, 0.8333, 0.3705], ["Si", 0.5, 1.0, 0.3705], ["Si", 0.6667, 0.3333, 0.3705], ["Si", 0.8333, 0.6667, 0.3705], ["Si", 0.8333, 0.1667, 0.3705], ["C", 0.1667, 0.6667, 0.3571], ["C", 0.3333, 0.0, 0.3571], ["C", 0.1667, 0.1667, 0.3571], ["C", 0.3333, 0.5, 0.3571], ["C", 0.5, 0.8333, 0.3571], ["C", 0.5, 0.3333, 0.3571], ["C", 0.6667, 0.6667, 0.3571], ["C", 0.8333, 0.0, 0.3571], ["C", 0.6667, 0.1667, 0.3571], ["C", 0.8333, 0.5, 0.3571], ["C", 0.0, 0.8333, 0.3571], ["C", 0.0, 0.3333, 0.3571], ["H", 0.1667, 0.6667, 0.3342], ["H", 0.3333, 0.0, 0.3342], ["H", 0.1667, 0.1667, 0.3342], ["H", 0.3333, 0.5, 0.3342], ["H", 0.5, 0.8333, 0.3342], ["H", 0.5, 0.3333, 0.3342], ["H", 0.6667, 0.6667, 0.3342], ["H", 0.8333, 0.0, 0.3342], ["H", 0.6667, 0.1667, 0.3342], ["H", 0.8333, 0.5, 0.3342], ["H", 0.0, 0.8333, 0.3342], ["H", 0.0, 0.3333, 0.3342], ["Si", 0.9969, 0.4931, 0.9989], ["Si", 0.1677, 0.8308, 0.9988], ["Si", 0.9994, 0.9999, 0.9983], ["Si", 0.1671, 0.3339, 0.9982], ["Si", 0.3325, 0.6683, 0.0], ["Si", 0.3307, 0.1641, 0.9993], ["Si", 0.4937, 0.5013, 0.9998], ["Si", 0.6671, 0.8357, 0.0009], ["Si", 0.5005, 0.0011, 0.0023], ["Si", 0.6656, 0.3382, 1.0], ["Si", 0.8328, 0.6677, 0.0006], ["Si", 0.8334, 0.1656, 0.0016], ["C", 0.1628, 0.6628, 0.0126], ["C", 0.3319, 0.9985, 0.0132], ["C", 0.167, 0.1667, 0.0127], ["C", 0.3308, 0.502, 0.0135], ["C", 0.4992, 0.8332, 0.0143], ["C", 0.4971, 0.3339, 0.0126], ["C", 0.6648, 0.667, 0.013], ["C", 0.8331, 0.9996, 0.0142], ["C", 0.6668, 0.171, 0.0137], ["C", 0.8341, 0.5004, 0.0132], ["C", 0.0017, 0.833, 0.0123], ["C", 0.9991, 0.3316, 0.0132], ["Si", 0.1654, 0.6655, 0.0534], ["Si", 0.3324, 0.9995, 0.0538], ["Si", 0.1667, 0.1668, 0.0531], ["Si", 0.3328, 0.5002, 0.0536], ["Si", 0.4998, 0.8329, 0.0543], ["Si", 0.499, 0.3333, 0.0535], ["Si", 0.6662, 0.6669, 0.0537], ["Si", 0.8338, 0.0, 0.054], ["Si", 0.667, 0.1679, 0.0541], ["Si", 0.8339, 0.5, 0.0537], ["Si", 0.0007, 0.8336, 0.0532], ["Si", 0.0001, 0.3331, 0.0537], ["C", 0.1667, 0.5, 0.0672], ["C", 0.3333, 0.8333, 0.0672], ["C", 0.1667, 1.0, 0.0672], ["C", 0.3333, 0.3333, 0.0672], ["C", 0.5, 0.6667, 0.0672], ["C", 0.5, 0.1667, 0.0672], ["C", 0.6667, 0.5, 0.0672], ["C", 0.8333, 0.8333, 0.0672], ["C", 0.6667, 1.0, 0.0672], ["C", 0.8333, 0.3333, 0.0672], ["C", 0.0, 0.6667, 0.0672], ["C", 0.0, 0.1667, 0.0672], ["Si", 0.1667, 0.5, 0.1077], ["Si", 0.3333, 0.8333, 0.1077], ["Si", 0.1667, 1.0, 0.1077], ["Si", 0.3333, 0.3333, 0.1077], ["Si", 0.5, 0.6667, 0.1077], ["Si", 0.5, 0.1667, 0.1077], ["Si", 0.6667, 0.5, 0.1077], ["Si", 0.8333, 0.8333, 0.1077], ["Si", 0.6667, 1.0, 0.1077], ["Si", 0.8333, 0.3333, 0.1077], ["Si", 0.0, 0.6667, 0.1077], ["Si", 0.0, 0.1667, 0.1077], ["C", 0.1667, 0.6667, 0.1211], ["C", 0.3333, 0.0, 0.1211], ["C", 0.1667, 0.1667, 0.1211], ["C", 0.3333, 0.5, 0.1211], ["C", 0.5, 0.8333, 0.1211], ["C", 0.5, 0.3333, 0.1211], ["C", 0.6667, 0.6667, 0.1211], ["C", 0.8333, 0.0, 0.1211], ["C", 0.6667, 0.1667, 0.1211], ["C", 0.8333, 0.5, 0.1211], ["C", 0.0, 0.8333, 0.1211], ["C", 0.0, 0.3333, 0.1211], ["Si", 0.1667, 0.6667, 0.1615], ["Si", 0.3333, 0.0, 0.1615], ["Si", 0.1667, 0.1667, 0.1615], ["Si", 0.3333, 0.5, 0.1615], ["Si", 0.5, 0.8333, 0.1615], ["Si", 0.5, 0.3333, 0.1615], ["Si", 0.6667, 0.6667, 0.1615], ["Si", 0.8333, 0.0, 0.1615], ["Si", 0.6667, 0.1667, 0.1615], ["Si", 0.8333, 0.5, 0.1615], ["Si", 0.0, 0.8333, 0.1615], ["Si", 0.0, 0.3333, 0.1615], ["C", 1.0, 0.5, 0.1748], ["C", 0.1667, 0.8333, 0.1748], ["C", 0.0, 0.0, 0.1748], ["C", 0.1667, 0.3333, 0.1748], ["C", 0.3333, 0.6667, 0.1748], ["C", 0.3333, 0.1667, 0.1748], ["C", 0.5, 0.5, 0.1748], ["C", 0.6667, 0.8333, 0.1748], ["C", 0.5, 1.0, 0.1748], ["C", 0.6667, 0.3333, 0.1748], ["C", 0.8333, 0.6667, 0.1748], ["C", 0.8333, 0.1667, 0.1748], ["Si", 1.0, 0.5, 0.2153], ["Si", 0.1667, 0.8333, 0.2153], ["Si", 0.0, 0.0, 0.2153], ["Si", 0.1667, 0.3333, 0.2153], ["Si", 0.3333, 0.6667, 0.2153], ["Si", 0.3333, 0.1667, 0.2153], ["Si", 0.5, 0.5, 0.2153], ["Si", 0.6667, 0.8333, 0.2153], ["Si", 0.5, 1.0, 0.2153], ["Si", 0.6667, 0.3333, 0.2153], ["Si", 0.8333, 0.6667, 0.2153], ["Si", 0.8333, 0.1667, 0.2153], ["C", 0.1667, 0.6667, 0.2288], ["C", 0.3333, 0.0, 0.2288], ["C", 0.1667, 0.1667, 0.2288], ["C", 0.3333, 0.5, 0.2288], ["C", 0.5, 0.8333, 0.2288], ["C", 0.5, 0.3333, 0.2288], ["C", 0.6667, 0.6667, 0.2288], ["C", 0.8333, 0.0, 0.2288], ["C", 0.6667, 0.1667, 0.2288], ["C", 0.8333, 0.5, 0.2288], ["C", 0.0, 0.8333, 0.2288], ["C", 0.0, 0.3333, 0.2288], ["H", 0.1667, 0.6667, 0.2517], ["H", 0.3333, 0.0, 0.2517], ["H", 0.1667, 0.1667, 0.2517], ["H", 0.3333, 0.5, 0.2517], ["H", 0.5, 0.8333, 0.2517], ["H", 0.5, 0.3333, 0.2517], ["H", 0.6667, 0.6667, 0.2517], ["H", 0.8333, 0.0, 0.2517], ["H", 0.6667, 0.1667, 0.2517], ["H", 0.8333, 0.5, 0.2517], ["H", 0.0, 0.8333, 0.2517], ["H", 0.0, 0.3333, 0.2517], ["O", 0.4892, 0.1504, 0.9187], ["O", 0.7246, 0.3583, 0.7996], ["O", 0.0684, 0.3555, 0.7113], ["Si", 0.4353, 0.0754, 0.7353], ["Ba", 0.7991, 0.6594, 0.8789], ["Si", 0.5081, 0.0151, 0.9092], ["O", 0.2011, 0.2216, 0.763], ["O", 0.8442, 0.8671, 0.8063], ["Si", 0.4056, 0.3366, 0.6961], ["O", 0.2979, 0.6672, 0.6214], ["O", 0.6071, 0.6357, 0.788], ["O", 0.6389, 0.7054, 0.8442], ["Si", 0.6737, 0.0797, 0.6922], ["Si", 0.5638, 0.2132, 0.7977], ["O", 0.1128, 0.4028, 0.7822], ["O", 0.3343, 0.6875, 0.9649], ["O", 0.4309, 0.1036, 0.6603], ["Si", 0.1512, 0.5647, 0.7939], ["O", 0.66, 0.608, 0.7339], ["O", 0.3364, 0.1498, 0.9643], ["O", 0.5689, 0.2762, 0.8596], ["O", 0.2122, 0.0497, 0.9121], ["O", 0.5298, 0.5024, 0.6224], ["O", 0.6267, 0.5202, 0.9231], ["Si", 0.2799, 0.0997, 0.6531], ["O", 0.9893, 0.1665, 0.6669], ["O", 0.146, 0.6349, 0.922], ["Ba", 0.0274, 0.1676, 0.9279], ["Si", 0.4114, 0.2414, 0.8454], ["Si", 0.3421, 0.7352, 0.7425], ["O", 0.6433, 0.3035, 0.6217], ["O", 0.994, 0.0269, 0.6194], ["O", 0.2634, 0.6426, 0.7135], ["Si", 0.7351, 0.511, 0.9459], ["O", 0.1666, 0.3421, 0.9645], ["O", 0.8119, 0.1466, 0.966], ["Si", 0.4606, 0.4912, 0.9305], ["Si", 0.0655, 0.7965, 0.6406], ["Si", 0.1542, 0.5874, 0.6422], ["O", 0.9909, 0.5557, 0.7956], ["O", 0.6701, 0.3622, 0.9645], ["O", 0.9908, 0.9945, 0.9646], ["Si", 0.9352, 0.3589, 0.868], ["O", 0.2816, 0.2193, 0.6743], ["Ba", 0.7412, 0.4433, 0.7258], ["O", 0.6575, 0.0232, 0.9208], ["O", 0.571, 0.1112, 0.7126], ["O", 0.0594, 0.1001, 0.716], ["O", 0.8175, 0.6533, 0.9657], ["O", 0.6645, 0.8582, 0.9655], ["O", 0.129, 0.215, 0.8173], ["O", 0.7009, 0.185, 0.6647], ["O", 0.4412, 0.2458, 0.8113], ["Si", 0.9965, 0.171, 0.6331], ["O", 0.7203, 0.7232, 0.6602], ["O", 0.1806, 0.4953, 0.6658], ["O", 0.398, 0.9046, 0.7395], ["Si", 0.714, 0.705, 0.815], ["O", 0.0437, 0.8517, 0.8749], ["O", 0.5504, 0.4423, 0.6762], ["O", 0.3727, 0.8633, 0.9188], ["O", 0.6609, 0.8599, 0.6223], ["O", 0.0915, 0.1244, 0.8718], ["Si", 0.9903, 0.5003, 0.9291], ["O", 0.4654, 0.2721, 0.7198], ["Si", 0.6168, 0.6965, 0.7548], ["Si", 0.9885, 0.1869, 0.7015], ["Si", 0.6649, 0.0028, 0.9549], ["Si", 0.1418, 0.0757, 0.7431], ["O", 0.0201, 0.4945, 0.62], ["O", 0.338, 0.3415, 0.8535], ["O", 0.525, 0.0209, 0.6196], ["O", 0.1883, 0.8252, 0.9636], ["O", 0.474, 0.6514, 0.6594], ["Si", 0.221, 0.4895, 0.6992], ["Si", 0.158, 0.0137, 0.8785], ["O", 0.3626, 0.3182, 0.9218], ["O", 0.7396, 0.8701, 0.7556], ["O", 0.2986, 0.0796, 0.857], ["O", 0.522, 0.0112, 0.8745], ["Si", 0.5674, 0.5675, 0.6547], ["O", 0.4683, 0.6975, 0.7488], ["O", 0.7976, 0.6097, 0.822], ["O", 0.9601, 0.3831, 0.903], ["O", 0.3394, 0.4393, 0.705], ["O", 0.2636, 0.0357, 0.7346], ["O", 0.5216, 0.0033, 0.9672], ["O", 0.8566, 0.5269, 0.9227], ["O", 0.6251, 0.9218, 0.678], ["Si", 0.1583, 0.2615, 0.8499], ["O", 0.095, 0.684, 0.659], ["O", 0.484, 0.5073, 0.9653], ["O", 0.2367, 0.6078, 0.8227], ["O", 0.1889, 0.8514, 0.6161], ["O", 0.9084, 0.7112, 0.6232], ["Si", 0.8806, 0.9483, 0.7755], ["O", 0.8208, 0.1286, 0.7099], ["Si", 0.2646, 0.7561, 0.9435], ["Si", 0.0966, 0.2468, 0.7848], ["Si", 0.8555, 0.4978, 0.8164], ["O", 0.7846, 0.2075, 0.8626], ["O", 0.306, 0.156, 0.6199], ["Si", 0.6252, 0.8079, 0.6557], ["O", 0.0805, 0.3541, 0.8589], ["O", 0.2215, 0.6732, 0.7672], ["O", 0.9298, 0.1195, 0.7787], ["O", 0.9838, 0.4711, 0.9633], ["O", 0.8574, 0.1741, 0.619], ["O", 0.1433, 0.3097, 0.6199], ["O", 0.4232, 0.5883, 0.9117], ["Ba", 0.401, 0.6836, 0.8631], ["Si", 0.5771, 0.157, 0.6414], ["O", 0.1278, 0.9473, 0.6587], ["Si", 0.3532, 0.1671, 0.9302], ["Si", 0.6166, 0.1511, 0.854], ["O", 0.0174, 0.9417, 0.7616], ["O", 0.5243, 0.1603, 0.7653], ["O", 0.578, 0.1026, 0.8207], ["O", 0.906, 0.4718, 0.849]]}, "structure_after_r2scan": {"lattice_angstrom": [[9.228, 5.328, 0.0], [-9.228, 5.328, 0.0], [0.0, 0.0, 46.778]], "sites_fractional": [["Si", 0.0019, 0.4978, 0.5854], ["Si", 0.173, 0.838, 0.582], ["Si", 0.9993, 0.0036, 0.5841], ["Si", 0.1655, 0.3309, 0.5855], ["Si", 0.3263, 0.6664, 0.587], ["Si", 0.3286, 0.1646, 0.5853], ["Si", 0.5074, 0.5016, 0.5874], ["Si", 0.6657, 0.837, 0.5871], ["Si", 0.5042, 0.0026, 0.5852], ["Si", 0.6632, 0.3285, 0.5872], ["Si", 0.8497, 0.6768, 0.5886], ["Si", 0.8361, 0.168, 0.5844], ["C", 0.1647, 0.6657, 0.571], ["C", 0.3397, 0.0049, 0.5713], ["C", 0.1667, 0.1677, 0.5711], ["C", 0.3363, 0.5014, 0.575], ["C", 0.4969, 0.8312, 0.5734], ["C", 0.4995, 0.3327, 0.5733], ["C", 0.6746, 0.6716, 0.5752], ["C", 0.8303, 0.9988, 0.5716], ["C", 0.67, 0.1687, 0.572], ["C", 0.8327, 0.5002, 0.5752], ["C", 0.0042, 0.8389, 0.5716], ["C", 0.002, 0.3341, 0.5712], ["Si", 0.1663, 0.6659, 0.5314], ["Si", 0.335, 0.0014, 0.5315], ["Si", 0.1667, 0.1669, 0.5315], ["Si", 0.3339, 0.5001, 0.533], ["Si", 0.499, 0.8325, 0.5325], ["Si", 0.4998, 0.333, 0.5325], ["Si", 0.6689, 0.6679, 0.5332], ["Si", 0.8322, 0.9993, 0.5317], ["Si", 0.6674, 0.1672, 0.5319], ["Si", 0.8327, 0.5, 0.533], ["Si", 0.9998, 0.8341, 0.5316], ["Si", 0.0003, 0.3334, 0.5316], ["C", 0.1667, 0.5, 0.5187], ["C", 0.3333, 0.8333, 0.5187], ["C", 0.1667, 1.0, 0.5187], ["C", 0.3333, 0.3333, 0.5187], ["C", 0.5, 0.6667, 0.5187], ["C", 0.5, 0.1667, 0.5187], ["C", 0.6667, 0.5, 0.5187], ["C", 0.8333, 0.8333, 0.5187], ["C", 0.6667, 1.0, 0.5187], ["C", 0.8333, 0.3333, 0.5187], ["C", 0.0, 0.6667, 0.5187], ["C", 0.0, 0.1667, 0.5187], ["Si", 0.1667, 0.5, 0.4782], ["Si", 0.3333, 0.8333, 0.4782], ["Si", 0.1667, 1.0, 0.4782], ["Si", 0.3333, 0.3333, 0.4782], ["Si", 0.5, 0.6667, 0.4782], ["Si", 0.5, 0.1667, 0.4782], ["Si", 0.6667, 0.5, 0.4782], ["Si", 0.8333, 0.8333, 0.4782], ["Si", 0.6667, 1.0, 0.4782], ["Si", 0.8333, 0.3333, 0.4782], ["Si", 0.0, 0.6667, 0.4782], ["Si", 0.0, 0.1667, 0.4782], ["C", 0.1667, 0.6667, 0.4647], ["C", 0.3333, 0.0, 0.4647], ["C", 0.1667, 0.1667, 0.4647], ["C", 0.3333, 0.5, 0.4647], ["C", 0.5, 0.8333, 0.4647], ["C", 0.5, 0.3333, 0.4647], ["C", 0.6667, 0.6667, 0.4647], ["C", 0.8333, 0.0, 0.4647], ["C", 0.6667, 0.1667, 0.4647], ["C", 0.8333, 0.5, 0.4647], ["C", 0.0, 0.8333, 0.4647], ["C", 0.0, 0.3333, 0.4647], ["Si", 0.1667, 0.6667, 0.4244], ["Si", 0.3333, 0.0, 0.4244], ["Si", 0.1667, 0.1667, 0.4244], ["Si", 0.3333, 0.5, 0.4244], ["Si", 0.5, 0.8333, 0.4244], ["Si", 0.5, 0.3333, 0.4244], ["Si", 0.6667, 0.6667, 0.4244], ["Si", 0.8333, 0.0, 0.4244], ["Si", 0.6667, 0.1667, 0.4244], ["Si", 0.8333, 0.5, 0.4244], ["Si", 0.0, 0.8333, 0.4244], ["Si", 0.0, 0.3333, 0.4244], ["C", 1.0, 0.5, 0.411], ["C", 0.1667, 0.8333, 0.411], ["C", 0.0, 0.0, 0.411], ["C", 0.1667, 0.3333, 0.411], ["C", 0.3333, 0.6667, 0.411], ["C", 0.3333, 0.1667, 0.411], ["C", 0.5, 0.5, 0.411], ["C", 0.6667, 0.8333, 0.411], ["C", 0.5, 1.0, 0.411], ["C", 0.6667, 0.3333, 0.411], ["C", 0.8333, 0.6667, 0.411], ["C", 0.8333, 0.1667, 0.411], ["Si", 1.0, 0.5, 0.3705], ["Si", 0.1667, 0.8333, 0.3705], ["Si", 0.0, 0.0, 0.3705], ["Si", 0.1667, 0.3333, 0.3705], ["Si", 0.3333, 0.6667, 0.3705], ["Si", 0.3333, 0.1667, 0.3705], ["Si", 0.5, 0.5, 0.3705], ["Si", 0.6667, 0.8333, 0.3705], ["Si", 0.5, 1.0, 0.3705], ["Si", 0.6667, 0.3333, 0.3705], ["Si", 0.8333, 0.6667, 0.3705], ["Si", 0.8333, 0.1667, 0.3705], ["C", 0.1667, 0.6667, 0.3571], ["C", 0.3333, 0.0, 0.3571], ["C", 0.1667, 0.1667, 0.3571], ["C", 0.3333, 0.5, 0.3571], ["C", 0.5, 0.8333, 0.3571], ["C", 0.5, 0.3333, 0.3571], ["C", 0.6667, 0.6667, 0.3571], ["C", 0.8333, 0.0, 0.3571], ["C", 0.6667, 0.1667, 0.3571], ["C", 0.8333, 0.5, 0.3571], ["C", 0.0, 0.8333, 0.3571], ["C", 0.0, 0.3333, 0.3571], ["H", 0.1667, 0.6667, 0.3342], ["H", 0.3333, 0.0, 0.3342], ["H", 0.1667, 0.1667, 0.3342], ["H", 0.3333, 0.5, 0.3342], ["H", 0.5, 0.8333, 0.3342], ["H", 0.5, 0.3333, 0.3342], ["H", 0.6667, 0.6667, 0.3342], ["H", 0.8333, 0.0, 0.3342], ["H", 0.6667, 0.1667, 0.3342], ["H", 0.8333, 0.5, 0.3342], ["H", 0.0, 0.8333, 0.3342], ["H", 0.0, 0.3333, 0.3342], ["Si", 0.9958, 0.4918, 0.9996], ["Si", 0.1661, 0.8283, 0.9991], ["Si", 0.9986, 0.9983, 0.9984], ["Si", 0.1662, 0.3321, 0.9984], ["Si", 0.3315, 0.6662, 0.0005], ["Si", 0.3301, 0.1621, 0.9994], ["Si", 0.4929, 0.4988, 1.0], ["Si", 0.6662, 0.8337, 0.0012], ["Si", 0.4998, 0.9993, 0.0023], ["Si", 0.6648, 0.3362, 0.0003], ["Si", 0.8317, 0.6656, 0.0007], ["Si", 0.8327, 0.164, 0.0016], ["C", 0.1621, 0.6612, 0.0129], ["C", 0.3311, 0.9965, 0.0131], ["C", 0.1665, 0.1651, 0.0127], ["C", 0.3305, 0.5002, 0.0135], ["C", 0.4983, 0.8315, 0.0144], ["C", 0.4963, 0.3319, 0.0127], ["C", 0.6639, 0.6651, 0.013], ["C", 0.8327, 0.9982, 0.0143], ["C", 0.6663, 0.1695, 0.0137], ["C", 0.8332, 0.499, 0.0135], ["C", 0.0005, 0.8312, 0.0123], ["C", 0.9984, 0.3299, 0.0133], ["Si", 0.1652, 0.6652, 0.0536], ["Si", 0.3323, 0.9991, 0.0537], ["Si", 0.1667, 0.1665, 0.0531], ["Si", 0.3326, 0.4999, 0.0536], ["Si", 0.4996, 0.8325, 0.0543], ["Si", 0.4988, 0.3329, 0.0535], ["Si", 0.6659, 0.6666, 0.0537], ["Si", 0.8337, 0.9998, 0.054], ["Si", 0.6669, 0.1678, 0.0541], ["Si", 0.8338, 0.4998, 0.0538], ["Si", 0.0005, 0.8331, 0.0532], ["Si", 0.9999, 0.3326, 0.0537], ["C", 0.1667, 0.5, 0.0672], ["C", 0.3333, 0.8333, 0.0672], ["C", 0.1667, 1.0, 0.0672], ["C", 0.3333, 0.3333, 0.0672], ["C", 0.5, 0.6667, 0.0672], ["C", 0.5, 0.1667, 0.0672], ["C", 0.6667, 0.5, 0.0672], ["C", 0.8333, 0.8333, 0.0672], ["C", 0.6667, 1.0, 0.0672], ["C", 0.8333, 0.3333, 0.0672], ["C", 0.0, 0.6667, 0.0672], ["C", 0.0, 0.1667, 0.0672], ["Si", 0.1667, 0.5, 0.1077], ["Si", 0.3333, 0.8333, 0.1077], ["Si", 0.1667, 1.0, 0.1077], ["Si", 0.3333, 0.3333, 0.1077], ["Si", 0.5, 0.6667, 0.1077], ["Si", 0.5, 0.1667, 0.1077], ["Si", 0.6667, 0.5, 0.1077], ["Si", 0.8333, 0.8333, 0.1077], ["Si", 0.6667, 1.0, 0.1077], ["Si", 0.8333, 0.3333, 0.1077], ["Si", 0.0, 0.6667, 0.1077], ["Si", 0.0, 0.1667, 0.1077], ["C", 0.1667, 0.6667, 0.1211], ["C", 0.3333, 0.0, 0.1211], ["C", 0.1667, 0.1667, 0.1211], ["C", 0.3333, 0.5, 0.1211], ["C", 0.5, 0.8333, 0.1211], ["C", 0.5, 0.3333, 0.1211], ["C", 0.6667, 0.6667, 0.1211], ["C", 0.8333, 0.0, 0.1211], ["C", 0.6667, 0.1667, 0.1211], ["C", 0.8333, 0.5, 0.1211], ["C", 0.0, 0.8333, 0.1211], ["C", 0.0, 0.3333, 0.1211], ["Si", 0.1667, 0.6667, 0.1615], ["Si", 0.3333, 0.0, 0.1615], ["Si", 0.1667, 0.1667, 0.1615], ["Si", 0.3333, 0.5, 0.1615], ["Si", 0.5, 0.8333, 0.1615], ["Si", 0.5, 0.3333, 0.1615], ["Si", 0.6667, 0.6667, 0.1615], ["Si", 0.8333, 0.0, 0.1615], ["Si", 0.6667, 0.1667, 0.1615], ["Si", 0.8333, 0.5, 0.1615], ["Si", 0.0, 0.8333, 0.1615], ["Si", 0.0, 0.3333, 0.1615], ["C", 1.0, 0.5, 0.1748], ["C", 0.1667, 0.8333, 0.1748], ["C", 0.0, 0.0, 0.1748], ["C", 0.1667, 0.3333, 0.1748], ["C", 0.3333, 0.6667, 0.1748], ["C", 0.3333, 0.1667, 0.1748], ["C", 0.5, 0.5, 0.1748], ["C", 0.6667, 0.8333, 0.1748], ["C", 0.5, 1.0, 0.1748], ["C", 0.6667, 0.3333, 0.1748], ["C", 0.8333, 0.6667, 0.1748], ["C", 0.8333, 0.1667, 0.1748], ["Si", 1.0, 0.5, 0.2153], ["Si", 0.1667, 0.8333, 0.2153], ["Si", 0.0, 0.0, 0.2153], ["Si", 0.1667, 0.3333, 0.2153], ["Si", 0.3333, 0.6667, 0.2153], ["Si", 0.3333, 0.1667, 0.2153], ["Si", 0.5, 0.5, 0.2153], ["Si", 0.6667, 0.8333, 0.2153], ["Si", 0.5, 1.0, 0.2153], ["Si", 0.6667, 0.3333, 0.2153], ["Si", 0.8333, 0.6667, 0.2153], ["Si", 0.8333, 0.1667, 0.2153], ["C", 0.1667, 0.6667, 0.2288], ["C", 0.3333, 0.0, 0.2288], ["C", 0.1667, 0.1667, 0.2288], ["C", 0.3333, 0.5, 0.2288], ["C", 0.5, 0.8333, 0.2288], ["C", 0.5, 0.3333, 0.2288], ["C", 0.6667, 0.6667, 0.2288], ["C", 0.8333, 0.0, 0.2288], ["C", 0.6667, 0.1667, 0.2288], ["C", 0.8333, 0.5, 0.2288], ["C", 0.0, 0.8333, 0.2288], ["C", 0.0, 0.3333, 0.2288], ["H", 0.1667, 0.6667, 0.2517], ["H", 0.3333, 0.0, 0.2517], ["H", 0.1667, 0.1667, 0.2517], ["H", 0.3333, 0.5, 0.2517], ["H", 0.5, 0.8333, 0.2517], ["H", 0.5, 0.3333, 0.2517], ["H", 0.6667, 0.6667, 0.2517], ["H", 0.8333, 0.0, 0.2517], ["H", 0.6667, 0.1667, 0.2517], ["H", 0.8333, 0.5, 0.2517], ["H", 0.0, 0.8333, 0.2517], ["H", 0.0, 0.3333, 0.2517], ["O", 0.4898, 0.1438, 0.9191], ["O", 0.7214, 0.3359, 0.8008], ["O", 0.0583, 0.3326, 0.7111], ["Si", 0.4293, 0.035, 0.7387], ["Ba", 0.7959, 0.6458, 0.8785], ["Si", 0.5033, 0.0048, 0.9101], ["O", 0.198, 0.195, 0.7641], ["O", 0.8428, 0.8414, 0.8049], ["Si", 0.3996, 0.3346, 0.6955], ["O", 0.2937, 0.6618, 0.6216], ["O", 0.6066, 0.6093, 0.7867], ["O", 0.6338, 0.6853, 0.8428], ["Si", 0.6652, 0.0632, 0.6927], ["Si", 0.5597, 0.1935, 0.7989], ["O", 0.1047, 0.3752, 0.7812], ["O", 0.3312, 0.6822, 0.9653], ["O", 0.4285, 0.1018, 0.6606], ["Si", 0.1462, 0.5295, 0.7969], ["O", 0.6663, 0.5925, 0.7321], ["O", 0.3347, 0.1453, 0.9645], ["O", 0.5608, 0.2594, 0.8602], ["O", 0.2136, 0.041, 0.9123], ["O", 0.5325, 0.4978, 0.6217], ["O", 0.6262, 0.516, 0.9231], ["Si", 0.2783, 0.0983, 0.6528], ["O", 0.982, 0.1492, 0.6668], ["O", 0.1424, 0.6242, 0.9224], ["Ba", 0.0332, 0.1651, 0.9279], ["Si", 0.4025, 0.2207, 0.8457], ["Si", 0.336, 0.701, 0.7457], ["O", 0.6433, 0.2985, 0.6223], ["O", 0.9926, 0.0216, 0.6191], ["O", 0.237, 0.6151, 0.718], ["Si", 0.7347, 0.5072, 0.9461], ["O", 0.1662, 0.3391, 0.9646], ["O", 0.8117, 0.1439, 0.9659], ["Si", 0.4596, 0.4842, 0.9308], ["Si", 0.0638, 0.7955, 0.6404], ["Si", 0.1496, 0.5843, 0.6422], ["O", 0.9917, 0.5312, 0.7979], ["O", 0.6689, 0.3592, 0.9648], ["O", 0.9911, 0.9931, 0.9647], ["Si", 0.9254, 0.3374, 0.8699], ["O", 0.2764, 0.2178, 0.6735], ["Ba", 0.7236, 0.4141, 0.7203], ["O", 0.6539, 0.0135, 0.9208], ["O", 0.5565, 0.0848, 0.7138], ["O", 0.06, 0.084, 0.7159], ["O", 0.8166, 0.6495, 0.9658], ["O", 0.6637, 0.855, 0.9658], ["O", 0.1164, 0.1917, 0.8179], ["O", 0.6934, 0.1767, 0.6665], ["O", 0.437, 0.2278, 0.8117], ["Si", 0.9934, 0.1636, 0.633], ["O", 0.7147, 0.7166, 0.6603], ["O", 0.1689, 0.4919, 0.6669], ["O", 0.3967, 0.8717, 0.7432], ["Si", 0.7105, 0.6812, 0.8139], ["O", 0.0484, 0.8269, 0.8769], ["O", 0.5452, 0.4346, 0.6752], ["O", 0.3674, 0.8551, 0.9198], ["O", 0.6584, 0.8541, 0.6219], ["O", 0.0809, 0.0941, 0.8717], ["Si", 0.9862, 0.4913, 0.9299], ["O", 0.4557, 0.275, 0.7201], ["Si", 0.6157, 0.6709, 0.7537], ["Si", 0.9818, 0.1647, 0.7013], ["Si", 0.6648, 0.9995, 0.9551], ["Si", 0.1424, 0.0553, 0.7427], ["O", 0.016, 0.4917, 0.6201], ["O", 0.3261, 0.317, 0.8541], ["O", 0.5229, 0.0164, 0.62], ["O", 0.1829, 0.8177, 0.9638], ["O", 0.4673, 0.6411, 0.658], ["Si", 0.206, 0.4742, 0.6997], ["Si", 0.1555, 0.992, 0.8792], ["O", 0.3629, 0.3114, 0.9218], ["O", 0.733, 0.8459, 0.7551], ["O", 0.2926, 0.0576, 0.8567], ["O", 0.5107, 0.9935, 0.8754], ["Si", 0.5638, 0.5603, 0.654], ["O", 0.4625, 0.6623, 0.7475], ["O", 0.7946, 0.5879, 0.8222], ["O", 0.9523, 0.3689, 0.9046], ["O", 0.3349, 0.439, 0.7036], ["O", 0.2681, 0.017, 0.735], ["O", 0.5223, 0.0012, 0.9673], ["O", 0.855, 0.5207, 0.9229], ["O", 0.6125, 0.9086, 0.6771], ["Si", 0.1462, 0.2351, 0.8507], ["O", 0.0939, 0.6838, 0.6588], ["O", 0.4825, 0.5014, 0.9653], ["O", 0.2205, 0.5506, 0.8267], ["O", 0.1875, 0.8491, 0.6162], ["O", 0.9068, 0.7098, 0.623], ["Si", 0.8769, 0.9223, 0.7742], ["O", 0.8123, 0.1039, 0.7098], ["Si", 0.2585, 0.7472, 0.9441], ["Si", 0.09, 0.2199, 0.7849], ["Si", 0.8521, 0.4755, 0.8174], ["O", 0.773, 0.1877, 0.8649], ["O", 0.3056, 0.1535, 0.6198], ["Si", 0.618, 0.798, 0.6547], ["O", 0.0629, 0.3187, 0.8618], ["O", 0.2389, 0.6545, 0.774], ["O", 0.9253, 0.0928, 0.7777], ["O", 0.9806, 0.4677, 0.9641], ["O", 0.8547, 0.1688, 0.6194], ["O", 0.1395, 0.3048, 0.6204], ["O", 0.4208, 0.5801, 0.9117], ["Ba", 0.4021, 0.6759, 0.8638], ["Si", 0.5745, 0.1519, 0.6419], ["O", 0.1267, 0.9456, 0.6588], ["Si", 0.3531, 0.16, 0.9304], ["Si", 0.6074, 0.1336, 0.8553], ["O", 0.0136, 0.917, 0.7596], ["O", 0.5186, 0.1337, 0.7668], ["O", 0.5713, 0.0827, 0.8221], ["O", 0.898, 0.4498, 0.8505]]}, "definitions": "The barrier for holes is the channel's valence edge less the insulator's, and that for electrons is the insulator's conduction edge less the channel's. By our own rule, the glass's valence edge passes over one filled level for every 20 anions, which in oxides usually puts it 0.2 to 0.7 eV under the highest, and with nitrogen can put it further. Its conduction edge passes over up to as many empty levels that are spread over fewer than ten atoms.", "run_times": ["r²SCAN and HSE06 on the channel's crystal (8 atoms): 8 s on 16 vCPUs (Intel Xeon).", "melt, quench and vibrations of the glass with PET-MAD, 6 runs (113 atoms): 2,093 to 2,197 s each on 4 vCPUs (AMD EPYC).", "r²SCAN relaxation of the glass in the DFT code, 6 runs (113 atoms): 228 to 357 s each on 16 vCPUs (AMD EPYC, Intel Xeon).", "levels of the glass in the DFT code, once with HSE06 and twice with dielectric-dependent PBE0, 6 runs (113 atoms): 229 to 503 s each on 16 vCPUs (AMD EPYC, Intel Xeon).", "melt and quench of the insulator on the channel with PET-MAD, 10 runs (287 atoms): 700 to 5,873 s each on 16 vCPUs (AMD EPYC, Intel Xeon).", "r²SCAN relaxation of the stack in the DFT code, 10 runs (383 atoms): 205 to 491 s each on 16 vCPUs (Intel Xeon)."]}